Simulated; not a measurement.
{"formula": "WB4", "space_group": "P6_3/mmc", "property": "the elastic constants, and the bulk, shear and Young's moduli", "method": {"name": "small strains, starting from the crystal as relaxed in MS2", "program": "VASP 6.6.1", "run_in": "MS2", "as_run": ["VASP strained the relaxed crystal, in MS2."], "in_general": "The cell is strained slightly along each independent direction, its atoms are relaxed, and the elastic constants are read from the stresses, in the ground state's own method and magnetic order. The moduli are Hill's means for a dense polycrystal at 0 K. They say how a perfect crystal gives at first, and nothing of when it yields or breaks. Our DFT code, VASP or ABINIT gives the forces and stresses, and our own scripts fit the constants to them. Outside our DFT code they also relax the atoms, and they correct VASP's stress for its cutoff.", "caveats": ["Two compounds called WB₄ have this group. This is the stoichiometric one, made under high pressure, and a model of the usual one, which is about WB₄.₂, is calculated apart."]}, "notes": ["VASP strained the relaxed crystal, in MS2."], "caution": "Some of these results are doubtful; see the notes after them.", "structure": {"cell": {"a": 2.935, "c": 10.96}, "sites": [["W", "2c", "1/3", "2/3", 0.25], ["B", "4f", "1/3", "2/3", 0.0472], ["B", "4f", "1/3", "2/3", 0.6102]], "relaxed_in": "MS2", "starting_structure": "a calculated one from the Open Quantum Materials Database"}, "values": {"bulk_modulus_in_GPa": 311, "shear_modulus_in_GPa": 163, "Young's_modulus_in_GPa": 416}, "notes_on_the_results": {"notes": ["Elastic constants in GPa (atoms relaxed under strains of about 2%, x along a and y in the plane of a and b): C₁₁ = 579, C₁₂ = 140, C₁₃ = 99.9, C₃₃ = 1029, C₄₄ = 74.0.", "A polycrystal, by Hill's mean: bulk modulus 311 GPa, shear modulus 163 GPa, Young's modulus 416 GPa, Poisson's ratio 0.28. The crystal is so anisotropic that the mean is only a rough guide, since Reuss's and Voigt's bounds put the shear modulus between 129 and 197 GPa.", "A strain moves atoms by up to 0.10 Å, so a constant may depend on the strain's size."]}, "run_times": {"this_calculation": ["The learned potential PET-OMat, finite-difference Hessian to precondition DFT's relaxation, 5 runs (10 atoms): 12 to 13 s each on 4 vCPUs (AMD EPYC), summing to 61 s.", "VASP, MS2 relaxation in a fixed cell for the elastic constants, 3 runs (10 atoms, 2,400 k-points): from 2.0 min (2 steps) to 3.5 min (3 steps) on 16 vCPUs (AMD EPYC), summing to 8.3 min.", "VASP, MS2 relaxation in a fixed cell for the elastic constants, 2 runs (10 atoms, 2,400 k-points, 5 steps): 11 to 12 min each on 32 vCPUs.", "VASP, MS2 single point for the elastic constants (10 atoms, 2,400 k-points): 3.4 min on 4 vCPUs (AMD EPYC).", "Together these used 15 vCPU-hours."]}}